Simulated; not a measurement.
{"formula": "K3Zn2F7", "space_group": "I4/mmm", "property": "surface energy and band edges", "of": {"face": "(0 0 1)", "termination": "F, with K at 0.16 Å beneath it as cut"}, "method": {"name": "r²SCAN on a slab, with HSE06 for the band edges that are marked so", "program": "dft", "known_error": "In our tests on ten faces, ionisation energies were on average 0.4 eV off in HSE06 and 0.8 in r²SCAN, and up to 1.1 and 1.7 too low (MgO), and seven faces' affinities 0.3 and 0.4 eV off on average, and up to 0.9 and 1.2; the surface energy is untested."}, "notes": ["The cut breaks 12.2 K–F (2.61 Å) bonds per nm², for the two new faces together.", "The slab is bare and stoichiometric. A learned potential (PET-OMat) chose its cut and starting positions, from which r²SCAN relaxed it, with its middle held. A reconstruction may have been missed.", "The remaining notes are on the crystal's structure and ground state.", "The gap of a halide in r²SCAN is typically 25 to 35% too narrow, by our tests."], "values": {"surface_energy_J_per_m2": 0.23, "ionisation_energy_eV": 5.64, "electron_affinity_eV": 0.71, "ionisation_energy_hse06_eV": 6.97, "electron_affinity_hse06_eV": 0.34, "gap_at_face_eV": 4.93, "tensile_surface_stress_averaged_over_directions_N_per_m": 0.3, "outer_atoms_move_out_from_slab_middle_A": {"F": -0.01}}, "structure": {"cell": {"a": 4.05, "c": 21.085}, "sites": [["K", "2a", 0, 0, 0], ["K", "4e", 0, 0, 0.1844], ["Zn", "4e", 0, 0, 0.4035], ["F", "2b", 0, 0, 0.5], ["F", "4e", 0, 0, 0.3083], ["F", "8g", 0, 0.5, 0.0949]], "relaxed_in": "r²SCAN", "starting_structure": "a measured one from the Crystallography Open Database", "slab": {"atoms": 24, "thickness_A": 21.1, "surface_cell": {"a": 4.05, "b": 4.05, "gamma": 90.0}}}, "ground_state": {"method": "r²SCAN", "program": "dft", "energy_above_hull_meV_per_atom": 0, "magnetic_order": "none"}, "run_times": {"this_property": ["The learned potential PET-OMat, first guess at the structure, which DFT may not use (12 atoms): 11 s on 4 vCPUs (Intel Xeon).", "The learned potential PET-OMat, screening and relaxations of candidate slabs, 3 runs (at most 128 atoms): from 45 s (1 face) to 10 min (13 faces) on 16 vCPUs (AMD EPYC), summing to 12 min.", "r²SCAN relaxation in a fixed cell, 2 runs (16 k-points, cell with vacuum): 7 s (12 atoms, 3 steps) and 19 s (24 atoms, 2 steps) on 4 vCPUs.", "r²SCAN relaxation in a fixed cell, 6 runs (4 k-points, cell with vacuum): from 36 s (72 atoms, 5 steps) to 64 s (120 atoms, 5 steps) on 16 vCPUs (AMD EPYC), summing to 4.5 min.", "r²SCAN single point, 7 runs: from 4 s (12 atoms, 25 k-points, cell with vacuum) to 33 s (72 atoms, 3 k-points, cell with vacuum) on 4 vCPUs, summing to 97 s.", "r²SCAN single point, 8 runs (cell with vacuum): from 14 s (72 atoms, 4 k-points) to 80 s (120 atoms, 6 k-points) on 16 vCPUs (AMD EPYC), summing to 4.8 min.", "r²SCAN single point with band energies, 4 runs (cell with vacuum): from 9 s (24 atoms, 25 k-points, bands at 23 k-points) to 2.1 min (120 atoms, 6 k-points, bands at 17 k-points) on 16 vCPUs (AMD EPYC), summing to 5.5 min.", "r²SCAN single point with band energies (12 atoms, 49 k-points, bands at 1 k-point): 7 s on 4 vCPUs (AMD EPYC).", "HSE06 single point with band energies (12 atoms, 49 k-points, bands at 2 k-points): 10 s on 16 vCPUs (AMD EPYC).", "HSE06 single point, 4 runs (cell with vacuum): from 6 s (12 atoms, 9 k-points) to 2.1 min (72 atoms, 4 k-points) on 16 vCPUs (AMD EPYC), summing to 5.2 min.", "Together these used 8.8 vCPU-hours.", "These runs were for 4 cuts of its faces together."]}}